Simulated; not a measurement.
{"material": "amorphous SiO₂/largely crystalline HfO₂ with an oxide layer of 75% Pb and 25% Th", "family": "dipole layers between amorphous silica and largely crystalline hafnia", "design": {"dopant": "Pb", "codopant": "Th", "share": 25}, "added_cations_1e14_per_cm2": {"Pb": 5.44, "Th": 1.81}, "method": "Learned potentials made this structure. NEP89 quenched the two films, and PET-MAD relaxed them, and then, with every mass set to 25 u, melted the middle of the stack at 5000 K, held it at 3200 K for 4.5 ps, cooled it to 1400 K in 9 ps and then to 100 K, and relaxed it. r²SCAN at 500 eV (PAW, Γ point, dipole correction) then relaxed it for up to 12 steps, towards 0.12 eV/Å. Atoms tagged 0 stayed where the potentials put them, and those tagged 2 moved as one body. The undoped stacks' and crystalline oxides' values were calculated beforehand in the DFT code, with the same PAW files. A threshold shift is the vacuum step of a blank, which is the same stack with a layer of HfO₂, less this stack's.", "check_against_measurements": "This method missed its check: for six elements, differences between mean shifts were 0.32 V off, where 0.25 was allowed and predicting no change gives 0.44. That supports a large change's direction, and not its size. The other quantities are unchecked. No measured shift was compared for Pb. No measured shift was compared for Th.", "limits": "There is no silicon channel, gate metal or fixed charge, and the layer was put at the interface by hand. The potentials have no explicit long-range electrostatics. PET-MAD's energies favour large dipoles more than r²SCAN's do, so it probably exaggerates differences between layers. The slab's free faces can set its gap. The melt's height is fixed by an assumed volume for each oxide, which the added thickness mostly repeats.", "note": "This is one small glass. Its step scatters from glass to glass by 0.6 to 1.2 V, depending on the layer, so only the mean of many is a prediction. A state's shares are as the DFT code divides it among the atoms, and another division would give other shares.", "zero_of_the_shifts": "The blank only adds HfO₂ to HfO₂, which should shift nothing, yet its vacuum step lies 0.26 ± 0.05 V from that of the stack with no layer, for an unknown cause. So the zero of these shifts is unsure by about that much, and those from the blank were mostly more negative than the measured ones.", "threshold_shift_of_all_cells_V": {"mean": -0.705, "standard_error": 0.078, "cells": 128, "mean_from_the_stack_with_no_layer": -0.44}, "r2SCAN": {"vacuum_step_hafnia_less_silica_eV": -1.825, "slab_gap_eV": 3.756, "highest_filled_state_shares": {"O": 0.71, "Si": 0.01, "Hf": 0.03, "Pb": 0.23, "Th": 0.03}, "lowest_empty_state_shares": {"O": 0.36, "Si": 0.02, "Hf": 0.05, "Pb": 0.56, "Th": 0.01}, "threshold_shift_V": -0.174, "largest_force_left_eV_per_angstrom": 0.112, "dopants": {"Pb": {"effective_coordination_number": 3.15, "oxygen_bond_angstrom": 2.316, "share_of_its_oxygens_on_Si": 0.53, "share_of_its_oxygens_on_Hf": 0.59}, "Th": {"effective_coordination_number": 6.21, "oxygen_bond_angstrom": 2.355, "share_of_its_oxygens_on_Si": 0.42, "share_of_its_oxygens_on_Hf": 0.67}}, "Si_O_Si_bridges": 41, "oxygens_on_one_Si": 14, "O_O_bonds": 0}, "HSE06_on_that_structure": {"vacuum_step_hafnia_less_silica_eV": -1.974, "slab_gap_eV": 4.452}, "structure_from_the_learned_potentials": {"cell_angstrom": [10.5, 10.5, 30.0], "elements": "O O O O Si O O Si O O O Si O O Si O O Si O O O O O O O O O O Si O Si O Si O O Si O Si O O O O Si O Si O O Si O O Si Si Si O O Si O O O O O Si Si O Si Si O Si Si Si O O O O O O O O O O O Hf Hf O Hf Hf O O O O O O O O O O O O O Hf O Hf O Hf O O O Hf O O O O Hf O O O O O Hf O Hf O Hf Hf Hf Hf Hf Hf Hf Hf O O O Hf Hf O O Hf O O O Hf O Hf Pb O Th O Th O O Pb Pb Pb O Pb O Pb O O O O", "tags": "101111010100111100110011010010011000100010010101010101110000000101001001112111112221212111222121222222121211122211112212112111112122122222221112111111111111111111", "positions_angstrom": [[1.206, 1.738, 10.218], [8.316, 8.392, 5.59], [2.763, 5.282, 12.396], [1.359, 0.353, 12.526], [0.855, 1.7, 11.843], [4.418, 4.263, 16.05], [6.318, 6.711, 5.412], [2.558, 3.945, 13.317], [1.421, 1.264, 5.665], [7.3, 2.416, 10.993], [6.534, 1.057, 6.09], [5.37, 5.598, 6.103], [3.919, 9.595, 10.292], [4.003, 5.595, 10.064], [6.118, 1.428, 11.425], [8.59, 4.171, 12.435], [9.181, 1.003, 5.732], [1.27, 0.757, 8.962], [4.785, 1.672, 10.434], [2.061, 4.503, 14.804], [0.269, 9.429, 5.866], [5.67, 9.144, 5.898], [10.232, 8.256, 11.624], [3.166, 7.638, 8.687], [2.613, 5.385, 7.706], [4.87, 6.903, 12.226], [7.86, 4.992, 8.268], [8.038, 2.604, 7.448], [3.573, 6.34, 11.49], [3.978, 0.631, 5.866], [2.709, 4.539, 6.322], [9.306, 6.223, 10.132], [2.672, 8.64, 9.849], [3.137, 3.019, 6.619], [5.168, 0.045, 8.164], [8.206, 8.943, 8.49], [1.452, 9.667, 9.517], [0.126, 0.5, 6.249], [1.202, 4.577, 5.73], [2.591, 0.856, 8.036], [1.426, 3.041, 12.574], [9.595, 8.329, 7.912], [6.825, 8.054, 6.173], [6.326, 10.422, 10.667], [2.78, 1.459, 6.534], [7.916, 7.074, 12.183], [8.992, 4.563, 5.928], [8.976, 7.536, 11.005], [10.44, 6.802, 5.938], [5.968, 1.253, 13.001], [10.389, 5.257, 6.411], [7.739, 8.123, 15.732], [3.793, 6.082, 8.547], [6.735, 9.34, 16.054], [9.397, 3.611, 9.982], [8.758, 3.014, 11.348], [3.939, 5.173, 5.434], [8.042, 10.459, 7.925], [7.034, 8.044, 7.802], [0.086, 0.824, 7.861], [4.993, 6.322, 7.504], [9.786, 8.22, 6.296], [7.77, 4.099, 6.918], [8.179, 8.637, 10.07], [9.235, 4.966, 9.137], [4.959, 0.183, 9.743], [6.305, 4.276, 6.26], [5.329, 0.082, 6.541], [2.821, 4.652, 16.257], [7.97, 1.132, 6.813], [10.423, 5.112, 8.045], [2.515, 7.619, 11.158], [3.87, 3.067, 13.557], [4.49, 3.512, 20.929], [5.781, 7.067, 24.534], [10.156, 8.489, 18.695], [1.775, 3.647, 20.338], [9.61, 2.111, 18.843], [8.086, 7.25, 17.134], [7.092, 1.723, 16.197], [8.544, 1.816, 22.772], [1.824, 8.813, 24.161], [4.41, 0.064, 23.061], [9.909, 5.38, 18.936], [9.658, 3.566, 23.061], [0.465, 1.882, 20.29], [5.822, 5.31, 22.578], [6.887, 4.175, 14.744], [8.033, 4.036, 17.297], [4.853, 7.069, 20.781], [8.223, 7.062, 24.587], [2.971, 0.063, 24.585], [3.295, 5.314, 22.773], [2.061, 1.402, 19.114], [0.53, 7.066, 24.533], [4.5, 4.974, 18.783], [5.781, 3.563, 24.536], [0.573, 8.812, 22.576], [2.972, 3.563, 24.588], [1.823, 5.313, 24.16], [8.222, 0.063, 24.585], [7.076, 8.812, 24.162], [9.968, 7.058, 20.941], [1.824, 1.811, 24.161], [1.958, 6.687, 19.79], [0.572, 5.314, 22.574], [10.324, 0.038, 20.84], [0.704, 8.758, 20.351], [4.768, 9.113, 18.707], [3.294, 1.815, 22.772], [8.546, 8.813, 22.772], [8.543, 5.314, 22.771], [5.656, 5.194, 20.414], [2.296, 3.567, 17.342], [9.82, 3.618, 20.947], [7.202, 5.644, 19.197], [8.222, 3.565, 24.588], [5.822, 1.805, 22.579], [3.308, 7.445, 18.336], [0.571, 1.805, 22.577], [3.253, 3.272, 19.05], [4.617, 1.794, 18.786], [7.074, 1.812, 24.163], [5.777, 8.989, 20.416], [3.397, 0.053, 18.225], [0.71, 5.351, 20.49], [5.778, 1.72, 20.458], [7.938, 5.556, 13.665], [4.409, 3.565, 23.065], [8.589, 3.801, 19.183], [2.972, 7.063, 24.586], [5.822, 8.811, 22.578], [7.522, 8.197, 20.157], [9.66, 0.064, 23.059], [7.074, 5.313, 24.163], [3.294, 8.814, 22.771], [0.531, 3.565, 24.53], [4.41, 7.065, 23.062], [5.782, 0.065, 24.534], [0.53, 0.064, 24.533], [4.606, 0.106, 21.025], [8.731, 7.157, 19.114], [9.415, 5.495, 14.876], [9.66, 7.064, 23.059], [4.458, 8.871, 15.549], [2.72, 8.896, 17.078], [5.291, 2.172, 15.007], [6.974, 3.37, 20.288], [6.253, 5.451, 16.83], [6.879, 0.273, 19.734], [6.886, 6.974, 14.885], [8.899, 3.038, 15.526], [1.02, 8.839, 13.156], [7.984, 0.195, 17.651], [4.955, 7.162, 17.096], [0.066, 6.978, 16.113], [4.12, 0.576, 16.354], [6.197, 8.597, 12.497], [9.16, 8.509, 15.088], [2.404, 9.204, 19.545], [2.538, 6.119, 16.899], [9.722, 1.836, 11.905]]}, "structure_after_r2SCAN": {"cell_angstrom": [10.5, 10.5, 30.0], "elements": "O O O O Si O O Si O O O Si O O Si O O Si O O O O O O O O O O Si O Si O Si O O Si O Si O O O O Si O Si O O Si O O Si Si Si O O Si O O O O O Si Si O Si Si O Si Si Si O O O O O O O O O O O Hf Hf O Hf Hf O O O O O O O O O O O O O Hf O Hf O Hf O O O Hf O O O O Hf O O O O O Hf O Hf O Hf Hf Hf Hf Hf Hf Hf Hf O O O Hf Hf O O Hf O O O Hf O Hf Pb O Th O Th O O Pb Pb Pb O Pb O Pb O O O O", "tags": "101111010100111100110011010010011000100010010101010101110000000101001001112111112221212111222121222222121211122211112212112111112122122222221112111111111111111111", "positions_angstrom": [[1.168, 1.723, 10.226], [8.316, 8.392, 5.59], [2.606, 5.292, 12.279], [1.222, 0.404, 12.576], [0.721, 1.712, 11.824], [4.295, 4.452, 15.899], [6.318, 6.711, 5.412], [2.367, 3.996, 13.228], [1.421, 1.264, 5.665], [7.218, 2.462, 10.804], [6.534, 1.057, 6.09], [5.37, 5.598, 6.103], [3.898, 9.591, 10.283], [4.015, 5.614, 10.062], [6.059, 1.498, 11.34], [8.432, 4.13, 12.374], [9.181, 1.003, 5.732], [1.27, 0.757, 8.962], [4.703, 1.692, 10.378], [1.905, 4.63, 14.693], [0.269, 9.429, 5.866], [5.67, 9.144, 5.898], [10.199, 8.212, 11.653], [3.164, 7.641, 8.666], [2.613, 5.385, 7.706], [4.788, 6.856, 12.282], [7.86, 4.992, 8.268], [8.038, 2.604, 7.448], [3.511, 6.345, 11.47], [3.978, 0.631, 5.866], [2.709, 4.539, 6.322], [9.28, 6.241, 10.109], [2.653, 8.634, 9.828], [3.137, 3.019, 6.619], [5.168, 0.045, 8.164], [8.206, 8.943, 8.49], [1.438, 9.669, 9.508], [0.126, 0.5, 6.249], [1.202, 4.577, 5.73], [2.591, 0.856, 8.036], [1.197, 3.096, 12.547], [9.595, 8.329, 7.912], [6.825, 8.054, 6.173], [6.285, 10.473, 10.645], [2.78, 1.459, 6.534], [7.802, 7.097, 12.062], [8.992, 4.563, 5.928], [8.946, 7.556, 10.972], [10.44, 6.802, 5.938], [5.941, 1.396, 12.922], [10.389, 5.257, 6.411], [7.705, 8.301, 15.5], [3.793, 6.082, 8.547], [6.719, 9.537, 15.787], [9.414, 3.617, 9.974], [8.668, 3.001, 11.269], [3.939, 5.173, 5.434], [8.042, 10.459, 7.925], [7.034, 8.044, 7.802], [0.086, 0.824, 7.861], [4.993, 6.322, 7.504], [9.786, 8.22, 6.296], [7.77, 4.099, 6.918], [8.184, 8.698, 10.069], [9.235, 4.966, 9.137], [4.913, 0.194, 9.727], [6.305, 4.276, 6.26], [5.329, 0.082, 6.541], [2.712, 4.864, 16.102], [7.97, 1.132, 6.813], [10.423, 5.112, 8.045], [2.491, 7.632, 11.13], [3.663, 3.098, 13.466], [4.418, 3.77, 20.729], [5.73, 7.334, 24.324], [10.084, 8.749, 18.489], [1.694, 3.902, 20.172], [9.547, 2.373, 18.622], [8.01, 7.465, 16.929], [7.013, 1.908, 16.117], [8.493, 2.083, 22.562], [1.773, 9.08, 23.951], [4.359, 0.331, 22.851], [9.836, 5.634, 18.714], [9.607, 3.833, 22.851], [0.384, 2.146, 20.078], [5.771, 5.578, 22.368], [6.708, 4.325, 14.625], [7.97, 4.28, 17.084], [4.787, 7.328, 20.585], [8.172, 7.329, 24.377], [2.921, 0.331, 24.375], [3.244, 5.581, 22.563], [1.993, 1.654, 18.954], [0.48, 7.333, 24.323], [4.432, 5.223, 18.587], [5.73, 3.83, 24.326], [0.523, 9.079, 22.366], [2.921, 3.83, 24.378], [1.772, 5.58, 23.95], [8.172, 0.33, 24.375], [7.025, 9.08, 23.952], [9.886, 7.316, 20.731], [1.773, 2.078, 23.951], [1.882, 6.914, 19.567], [0.521, 5.581, 22.364], [10.248, 0.304, 20.637], [0.615, 9.024, 20.136], [4.694, 9.348, 18.502], [3.244, 2.082, 22.562], [8.495, 9.08, 22.562], [8.492, 5.582, 22.561], [5.587, 5.452, 20.202], [2.165, 3.843, 17.234], [9.732, 3.886, 20.737], [7.137, 5.901, 19.008], [8.172, 3.832, 24.378], [5.771, 2.073, 22.369], [3.219, 7.699, 18.127], [0.52, 2.072, 22.367], [3.177, 3.523, 18.895], [4.538, 2.052, 18.581], [7.024, 2.079, 23.953], [5.703, 9.248, 20.208], [3.318, 0.294, 18.054], [0.625, 5.609, 20.275], [5.713, 1.974, 20.237], [7.814, 5.604, 13.508], [4.358, 3.832, 22.855], [8.515, 4.057, 18.961], [2.921, 7.33, 24.376], [5.772, 9.078, 22.368], [7.448, 8.468, 19.923], [9.609, 0.332, 22.849], [7.024, 5.58, 23.953], [3.244, 9.081, 22.561], [0.481, 3.833, 24.32], [4.359, 7.333, 22.852], [5.731, 0.332, 24.324], [0.48, 0.331, 24.323], [4.532, 0.373, 20.812], [8.661, 7.42, 18.898], [9.303, 5.564, 14.693], [9.609, 7.331, 22.849], [4.379, 9.101, 15.357], [2.629, 9.146, 16.884], [5.202, 2.358, 14.874], [6.894, 3.624, 20.061], [6.148, 5.671, 16.636], [6.804, 0.526, 19.528], [6.834, 7.132, 14.692], [8.826, 3.146, 15.375], [0.904, 8.886, 13.222], [7.931, 0.367, 17.457], [4.866, 7.404, 16.877], [-0.048, 6.993, 15.973], [4.048, 0.774, 16.183], [6.094, 8.606, 12.434], [9.14, 8.612, 14.851], [2.332, 9.433, 19.352], [2.452, 6.366, 16.665], [9.582, 1.788, 11.826]]}, "run_times": ["melt and quench of 2 cells with the learned potential PET-MAD, 64 runs (162 atoms): 2,107 to 6,017 s each on 4 vCPUs (AMD EPYC, Intel Xeon).", "r²SCAN relaxation, 128 runs (162 atoms): 150 to 1,161 s each on 16 vCPUs (AMD EPYC, Intel Xeon).", "HSE06 single point, 4 runs (162 atoms): 513 to 1,019 s each on 16 vCPUs (AMD EPYC, Intel Xeon)."]}